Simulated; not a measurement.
{"formula": "MgNiAl4", "space_group": "Pmma", "property": "vacancy", "of": {"defect": "Ni vacancy", "charge": 0}, "method": {"name": "r²SCAN supercell, relaxed in a fixed cell", "program": "dft", "known_error": "In 25 pure metals the vacancy's energy was 0.3 eV from the measured one on average and up to 1.1 eV off; no alloy or metallic compound was checked, and of magnetic compounds only two oxides, whose O vacancies were 0.3 and 0.9 eV too high."}, "notes": ["It is in a supercell of 48 atoms that repeats every 10.1 Å.", "In the compound the chemical potential of Ni is at most its element's, and wherever it is lower, the vacancy costs less by as much."], "values": {"formation_energy_with_its_atom_put_in_its_element_eV": 2.12, "the_same_with_no_atom_moved_eV": 2.32, "element_as": "ferromagnetic fcc Ni (space group Fm-3m)", "change_of_net_moment_muB": 0.0}, "structure": {"cell": {"a": 7.68, "b": 3.865, "c": 6.524}, "sites": [["Mg", "2e", 0.25, 0, 0.4042], ["Ni", "2e", 0.25, 0, 0.7997], ["Al", "2a", 0, 0, 0], ["Al", "2f", 0.25, 0.5, 0.0588], ["Al", "4j", 0.0637, 0.5, 0.6945]], "relaxed_in": "r²SCAN", "starting_structure": "a calculated one from the Alexandria database"}, "ground_state": {"method": "r²SCAN", "program": "dft", "energy_above_hull_meV_per_atom": 0, "magnetic_order": "none"}, "notes_on_the_results": {"notes": ["Relaxing moves the nearest atoms: 8 Al by between 0.16 Å inwards and 0.07 Å outwards; 1 Mg by 0.13 Å inwards.", "A learned potential (PET-OMat) gave DFT its first guess, and found no other low minimum by pushing the atoms around this vacancy."]}, "run_times": {"this_property": ["The learned potential PET-OMat, relaxations of a supercell with a vacancy (47 atoms, 1 defect position): 22 s on 16 vCPUs (Intel Xeon).", "r²SCAN relaxation in a fixed cell, 2 runs (3×3×3 k-mesh, 4 steps): 29 s (47 atoms) and 30 s (48 atoms) on 16 vCPUs (Intel Xeon).", "r²SCAN single point, 3 runs (47 atoms): from 21 s (3×3×3 k-mesh, spin-polarised) to 86 s (6×6×6 k-mesh) on 16 vCPUs, summing to 2.7 min.", "r²SCAN single point, 3 runs: from 10 s (12 atoms, 108 k-points) to 47 s (12 atoms, 864 k-points) on 4 vCPUs, summing to 79 s.", "Together these used 70 vCPU-minutes.", "Its runs, timed or not, include those on the perfect crystal, but not any shared ones behind its element's energy."]}}